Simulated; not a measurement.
{"title": "The resistivity that dilute Pd adds to Ir", "method": "Plane-wave PAW DFT in our DFT code, at 570 eV with a Fermi–Dirac smearing of 0.1 eV. In a small cell of 64 sites, r²SCAN relaxed each defect from one or more shaken starts with no symmetry, and the lowest end was searched for lower electronic and magnetic states in each functional but LAK, which is run without spin, and only where r²SCAN finds no moment. A moment that gains under 0.01 eV is dropped. That form, and up to two within 0.2 eV of it, were then relaxed with their symmetry held in a large cell of 216 sites at the crystal's own lattice, which chose between them. The resistivity is that of a lone defect in the infinite metal, to all orders in the large cell's self-consistent potential (on 4×4×4 k-points), and is averaged over its equivalent sites and orientations. One at.% is one defect for each 100 of the crystal's atoms. PBEsol, RPBE and LAK take the same structure, scaled to their own volume of the crystal. It's the cold, dilute limit, with no phonons, clusters or Kondo effect, and with no spin–orbit coupling unless that is named.", "our tests": "In our r²SCAN tests on about ten symmetric defects in six good metals, a denser mesh or a smearing of 0.04 eV changed the resistivity by at most 2%, and a cell of half the size by at most 4% (or 5% for one very weak scatterer). On 28 impurities' places, about twice as many fresh starts of the same kinds found nothing lower by more than about 0.01 eV, but other kinds of start often did. The functionals' spread is no bound on the error. Where H, B, C, N, O, F, P, S, Cl or Ar stands for a host atom, it was also searched from farther off that site. That found a lower form or pair at about one site in five, as their records say. Other guests had that search only in a few roomy hosts. About 600 of the searched sites also had a wider search in VASP, which led to a still lower form or pair at about 4% of them, so some of the rest probably have one too.", "lab check": "This method passed its lab check on elemental metals. The main method differed from the measured residual resistivities of 67 solutes and vacancies, in 12 elemental metals, by 30% on average, where our limit for passing is 35%. The 6 vacancies were off by a factor of 1.6 on average (5 too high), and the 12 solutes in cobalt by a factor of 1.6 on average (11 too low). The worst was a magnetic solute, too low by a factor of 4.9 in r²SCAN, but within a quarter in three other functionals. The main method differed from 6 less certain values, among them Ru's only two, by a factor of 2.3 on average. We found no measurement for Rh, Ir or a compound.", "host": {"formula": "Ir", "structure": "fcc", "space group": "Fm-3m (225)", "a, b and c in r²SCAN, Å": [3.846, 3.846, 3.846]}, "defects": [{"defect": "Pd on the Ir site", "the added resistivity in the dilute limit, in µΩ·cm per at.%, as a mean over directions": {"r²SCAN": 1.55, "PBEsol": 1.45, "RPBE": 1.51, "LAK": 1.76}, "the methods' range, as % of their mean": 20, "that resistivity from the small cell, in r²SCAN": {"relaxed": 1.47, "with the host's atoms left on their sites": 1.3, "relaxed, with spin–orbit coupling": 1.74}, "the relaxed defect, in r²SCAN": {"nearest atoms' distances from it, Å (and those of their sites in the perfect crystal)": ["12 Ir at 2.74 (2.72)"], "largest move of a host atom, Å": 0.02, "swelling of the crystal at a fixed number of sites, Å³, from the stress": 0.5, "Bader charge, e": 0.05}, "search": {"starts": 1}, "doubts": ["Some of these results are doubtful; see the notes after them."], "notes_on_the_results": {"doubts": ["Spin–orbit coupling, which these values lack, raises the small cell's by 18%."]}}], "series": ["The resistivity of Pd in place of an atom in conductors for wiring", "The resistivity of foreign atoms on the Ir site of Ir"], "structures, in r²SCAN": {"crystal": {"primitive vectors, Å": [[0.0, 1.9228, 1.9228], [1.9228, 0.0, 1.9228], [1.9228, 1.9228, 0.0]], "atoms, Å": ["Ir 0 0 0"], "supercell, in primitive vectors": [[6, 0, 0], [0, 6, 0], [0, 0, 6]]}, "Pd on the Ir site": {"place in the crystal, Å": [0.0, 0.0, 0.0], "nearest atoms, from there": ["Pd 0 0 0", "Ir 1.937 1.937 0", "Ir -1.937 -1.937 0", "Ir 1.937 0 1.937", "Ir 0 -1.937 1.937", "Ir -1.937 0 -1.937", "Ir 0 1.937 -1.937", "Ir 0 1.937 1.937", "Ir -1.937 0 1.937", "Ir -1.937 1.937 0", "Ir 0 -1.937 -1.937", "Ir 1.937 0 -1.937", "Ir 1.937 -1.937 0", "Ir 0 0 3.836", "Ir 0 3.836 0", "Ir -3.836 0 0", "Ir 3.836 0 0", "Ir 0 -3.836 0", "Ir 0 0 -3.836"]}}, "run_times": ["r²SCAN relaxation of the perfect crystal in our DFT code (1 atoms): 4 s on 8 vCPUs (AMD EPYC).", "r²SCAN relaxations from several starts, without symmetry, in our DFT code (64 atoms): 536 s on 16 vCPUs (AMD EPYC).", "r²SCAN search for lower electronic states in our DFT code (64 atoms): 524 s on 16 vCPUs (AMD EPYC).", "PBEsol stresses of the perfect crystal, for its volume, in our DFT code (1 atoms): 7 s on 8 vCPUs (AMD EPYC).", "PBEsol search for lower electronic states in our DFT code (64 atoms): 149 s on 16 vCPUs (AMD EPYC).", "RPBE stresses of the perfect crystal, for its volume, in our DFT code (1 atoms): 7 s on 8 vCPUs (AMD EPYC).", "RPBE search for lower electronic states in our DFT code (64 atoms): 135 s on 16 vCPUs (AMD EPYC).", "r²SCAN relaxation in our DFT code (216 atoms): 106 s on 16 vCPUs (AMD EPYC).", "r²SCAN residual resistivity in our DFT code, 3 runs (64 to 216 atoms): 94 to 402 s each on 16 vCPUs (AMD EPYC, Intel Xeon).", "PBEsol residual resistivity in our DFT code (216 atoms): 319 s on 16 vCPUs (AMD EPYC).", "RPBE residual resistivity in our DFT code (216 atoms): 335 s on 16 vCPUs (AMD EPYC).", "LAK stresses of the perfect crystal, for its volume, in our DFT code (1 atoms): 8 s on 8 vCPUs (AMD EPYC).", "LAK residual resistivity in our DFT code (216 atoms): 509 s on 16 vCPUs (AMD EPYC).", "r²SCAN+SOC residual resistivity in our DFT code (64 atoms): 306 s on 16 vCPUs (AMD EPYC).", "r²SCAN single point on the perfect supercell in our DFT code, 2 runs (64 to 216 atoms): 8 to 52 s each on 16 vCPUs (AMD EPYC).", "PBEsol single point on the perfect supercell in our DFT code (216 atoms): 41 s on 16 vCPUs (AMD EPYC).", "RPBE single point on the perfect supercell in our DFT code (216 atoms): 55 s on 16 vCPUs (AMD EPYC).", "r²SCAN stresses of the perfect crystal, for its volume, in our DFT code (1 atoms): 6 s on 8 vCPUs (AMD EPYC)."]}